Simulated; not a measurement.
{"step": "Al(CH3)F* → AlF* + CH3*", "face": "Ni₂Al₃(10-11)", "about": "Part of a network of reactions for the thermal atomic layer deposition of Ni2Al3 on itself. The slab was cut from the crystal at rev-vdW-DF2's lattice (a = 4.023, c = 4.895 Å), and is 8.5 Å thick, with its lowest 56% of atoms held and Al outermost. In rev-vdW-DF2 it had the lowest surface energy of 27 endings of 9 low-index faces that aren't polar, each in its smallest cell, at chemical potentials midway between those of the film's equilibria with its two neighbouring solids. In rev-vdW-DF2's tests of this slab with Cl, CO and an adatom, a finer k-mesh than the energies' moved an energy of adsorption by up to 0.01 eV (0.9%), a wider cell (where the site was the same) by 0.01 eV (0.9%), and more held layers by 0.04 eV (2.9%), where the percentages are of those energies' mean size.", "method": "Plane-wave PAW DFT in our DFT code. rev-vdW-DF2 made the structures and vibrations, from starts that learned potentials proposed, and r²SCAN+rVV10, optB88-vdW and RPBE are single points on those structures. optB88-vdW is close kin to rev-vdW-DF2, so their agreement shows little, and RPBE has no dispersion, so it binds large fragments too weakly. A star marks what is adsorbed. Each fragment is alone in its cell on a clean face, where a film that grows is crowded and rough. Energies are electronic, with no zero-point energy unless they say so. The slab is Al60Ni30, with its lowest 50 atoms held, in a cell of 1.21 nm² by 25 Å, with a dipole correction. Its k-mesh is 2×2 shifted for structures and 3×3 for energies, which are extrapolated from a Gaussian smearing of 0.2 eV. Each energy had a search for lower electronic states. rev-vdW-DF2's also tested for a magnet, and the other methods have spin only where it found one. Wavenumbers are with the slab held still, so by the reduced mass the stretch of a bond to one of its atoms is too low, by up to about half where that atom is much the lighter. Reactants and products are each at their lowest found, and apart, from runs that aren't among those timed here. Atoms count as bonded within 1.22 times the sum of their covalent radii plus 0.1 Å, and hollows of different stacking aren't told apart.", "search": "The learned potential PET-MAD began 18 scans and 40 guesses with the bonds half made, and refined the lowest, which it also tried at 24 other places. Another learned potential climbed from 32 copies of the lowest tops. DFT tried 2 of the lowest paths, and a lower one may exist. Moves between sites and conformers are taken to be faster than the step. One calculator jumped between all these structures, which is the likely cause of any warning on its trajectory's energy.", "known_errors": ["Against 15 barriers of small molecules on Ru, Rh, Ir and NiAl, derived from measurements (three are those of functionals that match molecular beams, one of them RPBE), the mean absolute error was 0.41 eV (46% of the mean size) in rev-vdW-DF2, 0.50 (55%) in r²SCAN+rVV10, 0.35 (39%) in optB88-vdW and 0.16 (18%) in RPBE. On average rev-vdW-DF2 put the 7 from the gas 0.56 eV (77%) too low, the 5 splittings on the surface 0.29 eV (31%) too low and the 3 recombinations 0.28 eV (22%) too high. In rev-vdW-DF2, 29 differences between them of over 0.2 eV (0.87 on average) were 58% off, and 86% had the right sign. So rev-vdW-DF2 missed our pass mark (0.2 eV and 25%, with differences under 50% off and 85% right in sign). RPBE met it. Trends between faces are barely tested. No measured case had a halogen, a precursor or a large ligand, or was on Mo or a silicide.", "In all 26 whole reactions that were checked against tabulated enthalpies (of metal halides, carbonyls and RuO₄), all four methods put the way from the gaseous precursor to the film too far uphill, by a mean 1.6 to 1.9 eV a molecule (47% to 57% of the mean size). Their spread doesn't show this error, and how it's shared among the steps is unknown.", "A random 162 steps were searched again on PET-MAD alone, about three times as hard and from another seed. In rev-vdW-DF2 its top was over 0.1 eV lower (about 14% of a typical barrier) in 24, and that much higher in 11. Only 10 of the lower ones were converged saddles that lead to the products, and those were at most 0.5 eV lower.", "As a test of the program alone, VASP made r²SCAN+rVV10 single points on the same structures for 1099 steps of smaller fragments without spin. Its barriers differed from our DFT code's by a mean 0.004 eV (0.6% of their mean size), and by at most 0.03."], "outcome": "The top is a saddle that was converged on DFT's forces, with a negative curvature along its mode. DFT relaxations from its two sides gave the structures before and after it. Those could stop at 0.05 eV/Å, so either may be a shelf and no true minimum.", "top_above_the_reactants_eV": {"rev-vdW-DF2": 0.46, "r²SCAN+rVV10": 0.52, "optB88-vdW": 0.48, "RPBE": 0.5, "range": "0.06 eV, 12% of their mean size (0.06 eV without RPBE)"}, "reaction_energy_eV": {"rev-vdW-DF2": -0.28, "r²SCAN+rVV10": -0.18, "optB88-vdW": -0.29, "RPBE": -0.4, "range": "0.22 eV, 77% of their mean size (0.11 eV without RPBE)", "signs": "agree"}, "rates": {"about": "By transition-state theory, at kT/h over the highest in free energy of the top and the two sides, with no tunnelling, diffusion or count of equivalent paths. Where two fragments meet, a constant is per site, and is to be multiplied by both coverages. The adsorbate's atoms vibrate harmonically on a rigid slab, with imaginary modes and those under 50 cm⁻¹ raised to that, which understates the entropy of what is loosely bound.", "°C": [200, 300, 400], "forward": {"rev-vdW-DF2_zero_point_change_to_the_top_eV": -0.02, "rev-vdW-DF2_prefactor_over_the_top_at_300_°C_per_s": "4.6e+12", "log10_rate_constant_per_s": {"rev-vdW-DF2": [8.0, 8.8, 9.4], "r²SCAN+rVV10": [7.3, 8.3, 9.0], "optB88-vdW": [7.8, 8.7, 9.3], "RPBE": [7.5, 8.4, 9.1], "range": [0.7, 0.5, 0.4], "range_without_RPBE": [0.7, 0.5, 0.4]}}, "backward": {"rev-vdW-DF2_zero_point_change_to_the_top_eV": -0.01, "rev-vdW-DF2_prefactor_over_the_top_at_300_°C_per_s": "2.6e+12", "log10_rate_constant_per_s": {"rev-vdW-DF2": [4.6, 6.0, 7.0], "r²SCAN+rVV10": [5.1, 6.4, 7.3], "optB88-vdW": [4.3, 5.8, 6.8], "RPBE": [2.9, 4.5, 5.7], "range": [2.2, 1.9, 1.6], "range_without_RPBE": [0.8, 0.6, 0.5]}}}, "in_rev-vdW-DF2": {"apart": {"Al(CH3)F*": "Al to 4 Al; F to 1 Al", "AlF*": "Al to 4 Al", "CH3*": "C to 1 Al"}, "along_the_path": {"before": {"eV_against_the_top_on_the_structures_mesh": -0.05, "parting_Al1–C2_Å": 2.15, "bonded": "Al to 4 Al; C to 1 Al"}, "top": {"eV_against_the_top_on_the_structures_mesh": 0.0, "parting_Al1–C2_Å": 2.53, "bonded": "Al to 4 Al; C to 1 Al"}, "after": {"eV_against_the_top_on_the_structures_mesh": -0.03, "parting_Al1–C2_Å": 3.02, "bonded": "Al to 4 Al; C to 1 Al"}}, "at_the_top": {"bonds_to_the_slab_Å": {"Al1–Al(s)": [2.6, 2.67, 2.67, 2.69], "C2–Al(s)": [2.08]}, "own_bonds_Å": {"Al1–C2": 2.53, "C2–H3": 1.1, "C2–H4": 1.1, "C2–H5": 1.1, "Al1–F6": 1.68}, "bader_charge_e": -0.76, "bader_charges_e": {"Al1": 0.89, "C2": -0.81, "H3": 0.02, "H4": 0.01, "H5": 0.01, "F6": -0.89}, "work_function_eV": {"clean": 3.87, "with_it": 4.52}, "largest_move_of_a_slab_atom_Å": 0.45, "wavenumbers_cm-1": "62i 18i 78 117 131 156 179 230 402 528 642 778 1174 1386 1391 2902 2964 3001", "structure_Å": "Al1 0.00 0.00 1.89; C2 1.28 2.14 2.34; H3 1.84 1.42 2.96; H4 1.92 3.04 2.30; H5 0.38 2.44 2.89; F6 -0.11 -0.16 3.56; Al(s) -1.59 1.07 0.03; Al(s) 1.70 -0.90 0.04; Al(s) 1.11 1.85 0.29; Al(s) -0.97 -1.64 0.13"}}, "run_times": ["a search for a fragment's poses with the learned potential PET-MAD (96 atoms): 636 s on 16 vCPUs (Intel Xeon).", "a search for a step's saddles with the learned potential PET-MAD (96 atoms): 2,072 s on 16 vCPUs (Intel Xeon).", "rev-vdW-DF2 search for a saddle and its ends in our DFT code, with the learned potential PET-MAD choosing the steps (96 atoms): 507 s on 16 vCPUs (AMD EPYC).", "rev-vdW-DF2 relaxation of a slab in our DFT code (90 atoms): 31 s on 16 vCPUs (AMD EPYC).", "rev-vdW-DF2 single point on a slab in our DFT code, with a search for lower electronic states, 3 runs (90 to 96 atoms): 43 to 1,005 s each on 16 vCPUs (Intel Xeon).", "r²SCAN+rVV10 single point on a slab in our DFT code, with a search for lower electronic states, 2 runs (90 to 96 atoms): 135 to 220 s each on 16 vCPUs (AMD EPYC).", "optB88-vdW single point on a slab in our DFT code, with a search for lower electronic states, 2 runs (90 to 96 atoms): 32 to 49 s each on 16 vCPUs (AMD EPYC).", "RPBE single point on a slab in our DFT code, with a search for lower electronic states, 2 runs (90 to 96 atoms): 42 to 61 s each on 16 vCPUs (AMD EPYC).", "searches for saddles and their ends with a learned potential, and not DFT (96 atoms): 7 s on one shared H100.", "rev-vdW-DF2 force constants of an adsorbate by finite differences in our DFT code (96 atoms): 643 s on 16 vCPUs (Intel Xeon)."]}